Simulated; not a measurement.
{"formula": "Na3Li3Al2F12", "space_group": "Ia-3d", "property": "spin–orbit splittings at the band edges", "method": {"name": "r²SCAN with spin–orbit coupling", "program": "dft", "known_error": "In our tests on 11 semiconductors with no atom heavier than tellurium, r²SCAN's split-off energies were typically 5% under the measured ones (in Carrier and Wei, arXiv:cond-mat/0403409), while its gaps are usually too narrow, and its spin splittings have had only one test against measurement (Sakano et al., arXiv:1205.3005)."}, "notes": ["The bands, and so the gap, were made self-consistent with spin–orbit coupling, with no atom moved.", "The crystal has an inversion, which with time reversal keeps every level twofold, so no band's spins are split.", "The remaining notes are on the crystal's structure and ground state.", "The gap of a halide in r²SCAN is typically 25 to 35% too narrow, by our tests."], "structure": {"cell": {"a": 12.044}, "sites": [["Na", "24c", 0.125, 0, 0.25], ["Li", "24d", 0.375, 0, 0.25], ["Al", "16a", 0, 0, 0], ["F", "96h", 0.0297, 0.0451, 0.6404]], "relaxed_in": "r²SCAN", "starting_structure": "a measured one from the Crystallography Open Database"}, "values": {"r²SCAN_gap_without_the_coupling_eV": 8.3, "r²SCAN_gap_with_the_coupling_eV": 8.3, "valence_top_at": "H", "conduction_bottom_at": "Γ", "valence_spin_splitting_meV": 0, "valence_spin_splitting_coefficient_α_eV_Å": 0, "conduction_spin_splitting_meV": 0, "conduction_spin_splitting_coefficient_α_eV_Å": 0}, "ground_state": {"method": "r²SCAN", "program": "dft", "energy_above_hull_meV_per_atom": 0, "magnetic_order": "none"}, "notes_on_the_results": {"notes": ["Without the coupling, neither edge is a threefold level that lies clear of the other bands, so no split-off energy is given."]}, "run_times": {"this_property": ["r²SCAN+SOC single point with band energies (80 atoms, 3×3×3 k-mesh, with a search for the band edges over many further k-points): 35 s on 16 vCPUs (AMD EPYC)."]}}